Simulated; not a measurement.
{"series": "A free film of a compound in the phase monoclinic (P2₁/c) with (-101) faces, 8 layers of cations thick, at its crystal's own lattice, with 1 × (O replaced by NH) on each face of the cell", "what_changes": "the compound", "about": "These values are gathered from the members' own records, and the series may have further members that aren't given here. A pair of members is compared in the methods that have both. The methods disagree on it if two put it in opposite orders, each by more than any stated margin, and it's otherwise too close to tell if one is within that margin. Signs are counted likewise. A percentage is null where the mean size is within the margin. Agreement between methods doesn't show that they're right.", "quantities": [{"quantity": "the mean surface energy of its two faces, against free NH3 and H2O at 0 K, in J/m²", "methods_and_checks": ["Single points, in VASP unless another code is named, on r²SCAN+rVV10 structures that the learned potential PET-MAD searched, at 0 K with static nuclei. One-shot HSE06 is HSE06's energy and levels on r²SCAN+rVV10's orbitals, without self-consistency. It hasn't been checked against measurements. A search with twice the effort, from another seed, found a lower form, by over 0.02 J/m², in 3 of 34 films with an ending or moved ions that keep their phase. The largest gain was 0.09 J/m², or 8% of their mean surface energy. The records give the forms so found, but a film with no such start may have missed as much."], "members": [{"member": "HfO2", "r²SCAN+rVV10": 2.288, "r²SCAN": 2.062, "PBEsol": 1.911, "LDA": 2.124, "one-shot HSE06": 1.882, "HSE06": 1.875}, {"member": "ZrO2", "r²SCAN+rVV10": 2.148, "r²SCAN": 1.943, "PBEsol": 1.818, "LDA": 2.026, "one-shot HSE06": 1.805, "HSE06": 1.805}, {"member": "Hf0.5Zr0.5O2", "r²SCAN+rVV10": 2.204, "r²SCAN": 1.988, "PBEsol": 1.852, "LDA": 2.061, "one-shot HSE06": 1.827, "HSE06": 1.822}], "agreement": {"margin": 0.02, "all methods": {"on_each_member's_sign": {"agree": 3, "disagree": 0}, "on_each_pair's_order": {"agree": 2, "disagree": 0, "too_close_to_tell": 1}}, "r²SCAN against r²SCAN+rVV10": {"on_each_member's_sign": {"agree": 3, "disagree": 0}, "on_each_pair's_order": {"agree": 3, "disagree": 0}, "mean_difference": -0.216, "mean_absolute_difference_as_percent_of_the_mean_size": 9.7, "mean_absolute_difference_in_changes_between_members_as_percent_of_their_mean_size": 15.0}, "PBEsol against r²SCAN+rVV10": {"on_each_member's_sign": {"agree": 3, "disagree": 0}, "on_each_pair's_order": {"agree": 3, "disagree": 0}, "mean_difference": -0.353, "mean_absolute_difference_as_percent_of_the_mean_size": 15.9, "mean_absolute_difference_in_changes_between_members_as_percent_of_their_mean_size": 33.6}, "LDA against r²SCAN+rVV10": {"on_each_member's_sign": {"agree": 3, "disagree": 0}, "on_each_pair's_order": {"agree": 3, "disagree": 0}, "mean_difference": -0.143, "mean_absolute_difference_as_percent_of_the_mean_size": 6.5, "mean_absolute_difference_in_changes_between_members_as_percent_of_their_mean_size": 30.0}, "one-shot HSE06 against r²SCAN+rVV10": {"on_each_member's_sign": {"agree": 3, "disagree": 0}, "on_each_pair's_order": {"agree": 3, "disagree": 0}, "mean_difference": -0.375, "mean_absolute_difference_as_percent_of_the_mean_size": 17.0, "mean_absolute_difference_in_changes_between_members_as_percent_of_their_mean_size": 45.0}, "HSE06 against r²SCAN+rVV10": {"on_each_member's_sign": {"agree": 3, "disagree": 0}, "on_each_pair's_order": {"agree": 2, "disagree": 0, "too_close_to_tell": 1}, "mean_difference": -0.379, "mean_absolute_difference_as_percent_of_the_mean_size": 17.1, "mean_absolute_difference_in_changes_between_members_as_percent_of_their_mean_size": 50.0}}}, {"quantity": "the film's energy over the compound's usual crystal, against free NH3 and H2O at 0 K, in meV per cation", "methods_and_checks": ["Single points, in VASP unless another code is named, on r²SCAN+rVV10 structures that the learned potential PET-MAD searched, at 0 K with static nuclei. One-shot HSE06 is HSE06's energy and levels on r²SCAN+rVV10's orbitals, without self-consistency. It hasn't been checked against measurements. A search with twice the effort, from another seed, found a lower form, by over 0.02 J/m², in 3 of 34 films with an ending or moved ions that keep their phase. The largest gain was 0.09 J/m², or 8% of their mean surface energy. The records give the forms so found, but a film with no such start may have missed as much."], "members": [{"member": "HfO2", "r²SCAN+rVV10": 619.3, "r²SCAN": 558.0, "PBEsol": 517.2, "LDA": 574.8, "one-shot HSE06": 509.2, "HSE06": 507.5}, {"member": "ZrO2", "r²SCAN+rVV10": 592.8, "r²SCAN": 536.4, "PBEsol": 501.7, "LDA": 559.2, "one-shot HSE06": 498.1, "HSE06": 498.1}, {"member": "Hf0.5Zr0.5O2", "r²SCAN+rVV10": 602.4, "r²SCAN": 543.3, "PBEsol": 506.2, "LDA": 563.4, "one-shot HSE06": 499.4, "HSE06": 498.0}], "agreement": {"margin": 3.0, "all methods": {"on_each_member's_sign": {"agree": 3, "disagree": 0}, "on_each_pair's_order": {"agree": 2, "disagree": 0, "too_close_to_tell": 1}}, "r²SCAN against r²SCAN+rVV10": {"on_each_member's_sign": {"agree": 3, "disagree": 0}, "on_each_pair's_order": {"agree": 3, "disagree": 0}, "mean_difference": -58.9, "mean_absolute_difference_as_percent_of_the_mean_size": 9.7, "mean_absolute_difference_in_changes_between_members_as_percent_of_their_mean_size": 18.5}, "PBEsol against r²SCAN+rVV10": {"on_each_member's_sign": {"agree": 3, "disagree": 0}, "on_each_pair's_order": {"agree": 3, "disagree": 0}, "mean_difference": -96.5, "mean_absolute_difference_as_percent_of_the_mean_size": 15.9, "mean_absolute_difference_in_changes_between_members_as_percent_of_their_mean_size": 41.5}, "LDA against r²SCAN+rVV10": {"on_each_member's_sign": {"agree": 3, "disagree": 0}, "on_each_pair's_order": {"agree": 3, "disagree": 0}, "mean_difference": -39.0, "mean_absolute_difference_as_percent_of_the_mean_size": 6.5, "mean_absolute_difference_in_changes_between_members_as_percent_of_their_mean_size": 41.1}, "one-shot HSE06 against r²SCAN+rVV10": {"on_each_member's_sign": {"agree": 3, "disagree": 0}, "on_each_pair's_order": {"agree": 2, "disagree": 0, "too_close_to_tell": 1}, "mean_difference": -103.0, "mean_absolute_difference_as_percent_of_the_mean_size": 17.0, "mean_absolute_difference_in_changes_between_members_as_percent_of_their_mean_size": 58.1}, "HSE06 against r²SCAN+rVV10": {"on_each_member's_sign": {"agree": 3, "disagree": 0}, "on_each_pair's_order": {"agree": 2, "disagree": 0, "too_close_to_tell": 1}, "mean_difference": -104.0, "mean_absolute_difference_as_percent_of_the_mean_size": 17.1, "mean_absolute_difference_in_changes_between_members_as_percent_of_their_mean_size": 64.5}}}, {"quantity": "the film's gap, in eV", "methods_and_checks": ["Single points, in VASP unless another code is named, on r²SCAN+rVV10 structures that the learned potential PET-MAD searched, at 0 K with static nuclei. One-shot HSE06 is HSE06's energy and levels on r²SCAN+rVV10's orbitals, without self-consistency. The crystals' ionisation energies in HSE06, one-shot or self-consistent, against 9 from photoemission on oxides and GaN: 7% off on average (our mark is 10%), and 3 are too large in size; the changes between them are 71% off (mark 50%), and 24 of 27 go the right way. This missed our marks. A search with twice the effort, from another seed, found a lower form, by over 0.02 J/m², in 3 of 34 films with an ending or moved ions that keep their phase. The largest gain was 0.09 J/m², or 8% of their mean surface energy. The records give the forms so found, but a film with no such start may have missed as much. With hydrogen on the faces, the levels depend on which of several nearly tied arrangements is lowest. In 33 of our first 94 watered films with several forms, those within 0.1 eV of each other differed by over 0.5 eV in the vacuum's step, and by up to 1.9 eV, or 30% of an ionisation energy. One-shot gaps are wider than self-consistent ones by 10% in TiO2, 32% in CeO2, and within 5% of them in our other compounds that had both."], "members": [{"member": "HfO2", "r²SCAN+rVV10": 3.89, "one-shot HSE06": 4.83, "HSE06": 4.72}, {"member": "ZrO2", "r²SCAN+rVV10": 3.57, "one-shot HSE06": 4.61, "HSE06": 4.53}, {"member": "Hf0.5Zr0.5O2", "r²SCAN+rVV10": 3.73, "one-shot HSE06": 4.78, "HSE06": 4.7}], "agreement": {"margin": 0.05, "all methods": {"on_each_member's_sign": {"agree": 3, "disagree": 0}, "on_each_pair's_order": {"agree": 2, "disagree": 0, "too_close_to_tell": 1}}, "one-shot HSE06 against r²SCAN+rVV10": {"on_each_member's_sign": {"agree": 3, "disagree": 0}, "on_each_pair's_order": {"agree": 2, "disagree": 0, "too_close_to_tell": 1}, "mean_difference": 1.01, "mean_absolute_difference_as_percent_of_the_mean_size": 27.1, "mean_absolute_difference_in_changes_between_members_as_percent_of_their_mean_size": 34.4}, "HSE06 against r²SCAN+rVV10": {"on_each_member's_sign": {"agree": 3, "disagree": 0}, "on_each_pair's_order": {"agree": 2, "disagree": 0, "too_close_to_tell": 1}, "mean_difference": 0.92, "mean_absolute_difference_as_percent_of_the_mean_size": 24.7, "mean_absolute_difference_in_changes_between_members_as_percent_of_their_mean_size": 43.8}}}, {"quantity": "the crystal's ionisation energy through the film's faces, as their mean, in eV", "methods_and_checks": ["Single points, in VASP unless another code is named, on r²SCAN+rVV10 structures that the learned potential PET-MAD searched, at 0 K with static nuclei. One-shot HSE06 is HSE06's energy and levels on r²SCAN+rVV10's orbitals, without self-consistency. The crystals' ionisation energies in HSE06, one-shot or self-consistent, against 9 from photoemission on oxides and GaN: 7% off on average (our mark is 10%), and 3 are too large in size; the changes between them are 71% off (mark 50%), and 24 of 27 go the right way. This missed our marks. A search with twice the effort, from another seed, found a lower form, by over 0.02 J/m², in 3 of 34 films with an ending or moved ions that keep their phase. The largest gain was 0.09 J/m², or 8% of their mean surface energy. The records give the forms so found, but a film with no such start may have missed as much. With hydrogen on the faces, the levels depend on which of several nearly tied arrangements is lowest. In 33 of our first 94 watered films with several forms, those within 0.1 eV of each other differed by over 0.5 eV in the vacuum's step, and by up to 1.9 eV, or 30% of an ionisation energy. One-shot gaps are wider than self-consistent ones by 10% in TiO2, 32% in CeO2, and within 5% of them in our other compounds that had both."], "members": [{"member": "HfO2", "r²SCAN+rVV10": 6.4, "one-shot HSE06": 7.14, "HSE06": 7.09}, {"member": "ZrO2", "r²SCAN+rVV10": 6.32, "one-shot HSE06": 7.06, "HSE06": 7.01}, {"member": "Hf0.5Zr0.5O2", "r²SCAN+rVV10": 6.35, "one-shot HSE06": 7.08, "HSE06": 7.03}], "agreement": {"margin": 0.05, "all methods": {"on_each_member's_sign": {"agree": 3, "disagree": 0}, "on_each_pair's_order": {"agree": 1, "disagree": 0, "too_close_to_tell": 2}}, "one-shot HSE06 against r²SCAN+rVV10": {"on_each_member's_sign": {"agree": 3, "disagree": 0}, "on_each_pair's_order": {"agree": 1, "disagree": 0, "too_close_to_tell": 2}, "mean_difference": 0.737, "mean_absolute_difference_as_percent_of_the_mean_size": 11.6, "mean_absolute_difference_in_changes_between_members_as_percent_of_their_mean_size": 12.5}, "HSE06 against r²SCAN+rVV10": {"on_each_member's_sign": {"agree": 3, "disagree": 0}, "on_each_pair's_order": {"agree": 1, "disagree": 0, "too_close_to_tell": 2}, "mean_difference": 0.687, "mean_absolute_difference_as_percent_of_the_mean_size": 10.8, "mean_absolute_difference_in_changes_between_members_as_percent_of_their_mean_size": 12.5}}}, {"quantity": "the energy of the change from the bare film, against free NH3 and H2O at 0 K, in eV for each (O replaced by NH)", "methods_and_checks": ["Single points, in VASP unless another code is named, on r²SCAN+rVV10 structures that the learned potential PET-MAD searched, at 0 K with static nuclei. One-shot HSE06 is HSE06's energy and levels on r²SCAN+rVV10's orbitals, without self-consistency. It hasn't been checked against measurements. A search with twice the effort, from another seed, found a lower form, by over 0.02 J/m², in 3 of 34 films with an ending or moved ions that keep their phase. The largest gain was 0.09 J/m², or 8% of their mean surface energy. The records give the forms so found, but a film with no such start may have missed as much."], "members": [{"member": "HfO2", "r²SCAN+rVV10": 0.948, "r²SCAN": 0.966, "PBEsol": 0.9, "LDA": 0.889, "one-shot HSE06": 0.886, "HSE06": 0.883}, {"member": "ZrO2", "r²SCAN+rVV10": 1.09, "r²SCAN": 1.055, "PBEsol": 1.051, "LDA": 1.124, "one-shot HSE06": 0.966, "HSE06": 0.967}, {"member": "Hf0.5Zr0.5O2", "r²SCAN+rVV10": 1.045, "r²SCAN": 1.006, "PBEsol": 0.982, "LDA": 1.056, "one-shot HSE06": 0.902, "HSE06": 0.899}], "agreement": {"margin": 0.03, "all methods": {"on_each_member's_sign": {"agree": 3, "disagree": 0}, "on_each_pair's_order": {"agree": 2, "disagree": 0, "too_close_to_tell": 1}}, "r²SCAN against r²SCAN+rVV10": {"on_each_member's_sign": {"agree": 3, "disagree": 0}, "on_each_pair's_order": {"agree": 3, "disagree": 0}, "mean_difference": -0.0187, "mean_absolute_difference_as_percent_of_the_mean_size": 3.0, "mean_absolute_difference_in_changes_between_members_as_percent_of_their_mean_size": 40.1}, "PBEsol against r²SCAN+rVV10": {"on_each_member's_sign": {"agree": 3, "disagree": 0}, "on_each_pair's_order": {"agree": 3, "disagree": 0}, "mean_difference": -0.05, "mean_absolute_difference_as_percent_of_the_mean_size": 4.9, "mean_absolute_difference_in_changes_between_members_as_percent_of_their_mean_size": 16.9}, "LDA against r²SCAN+rVV10": {"on_each_member's_sign": {"agree": 3, "disagree": 0}, "on_each_pair's_order": {"agree": 3, "disagree": 0}, "mean_difference": -0.00467, "mean_absolute_difference_as_percent_of_the_mean_size": 3.4, "mean_absolute_difference_in_changes_between_members_as_percent_of_their_mean_size": 65.5}, "one-shot HSE06 against r²SCAN+rVV10": {"on_each_member's_sign": {"agree": 3, "disagree": 0}, "on_each_pair's_order": {"agree": 2, "disagree": 0, "too_close_to_tell": 1}, "mean_difference": -0.11, "mean_absolute_difference_as_percent_of_the_mean_size": 10.7, "mean_absolute_difference_in_changes_between_members_as_percent_of_their_mean_size": 57.0}, "HSE06 against r²SCAN+rVV10": {"on_each_member's_sign": {"agree": 3, "disagree": 0}, "on_each_pair's_order": {"agree": 2, "disagree": 0, "too_close_to_tell": 1}, "mean_difference": -0.111, "mean_absolute_difference_as_percent_of_the_mean_size": 10.8, "mean_absolute_difference_in_changes_between_members_as_percent_of_their_mean_size": 57.0}}}, {"quantity": "the mean surface stress, in N/m", "methods_and_checks": ["Single points, in VASP unless another code is named, on r²SCAN+rVV10 structures that the learned potential PET-MAD searched, at 0 K with static nuclei. One-shot HSE06 is HSE06's energy and levels on r²SCAN+rVV10's orbitals, without self-consistency. It hasn't been checked against measurements. A search with twice the effort, from another seed, found a lower form, by over 0.02 J/m², in 3 of 34 films with an ending or moved ions that keep their phase. The largest gain was 0.09 J/m², or 8% of their mean surface energy. The records give the forms so found, but a film with no such start may have missed as much."], "members": [{"member": "HfO2", "r²SCAN+rVV10": 1.48}, {"member": "ZrO2", "r²SCAN+rVV10": 1.16}, {"member": "Hf0.5Zr0.5O2", "r²SCAN+rVV10": 1.28}]}]}